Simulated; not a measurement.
{"formula": "Ag2HgF8", "space_group": "P4/mcc", "property": "spin–orbit splittings at the band edges", "method": {"name": "r²SCAN with spin–orbit coupling", "program": "dft", "known_error": "In our tests on 11 semiconductors with no atom heavier than tellurium, r²SCAN's split-off energies were typically 5% under the measured ones (in Carrier and Wei, arXiv:cond-mat/0403409), while its gaps are usually too narrow, and its spin splittings have had only one test against measurement (Sakano et al., arXiv:1205.3005)."}, "notes": ["The bands, and so the gap, were made self-consistent with spin–orbit coupling, with no atom moved.", "The crystal has an inversion, which with time reversal keeps every level twofold, so no band's spins are split.", "The remaining notes are on the crystal's structure and ground state.", "In our tests on oxides and fluorides of Cu or Ag that is beyond divalent, the gap in r²SCAN was typically 45 to 65% narrower than HSE06's, which may itself be too wide.", "With spin–orbit coupling a gap in r²SCAN is usually too narrow, so it needn't be nearer the real one than the gap without."], "structure": {"cell": {"a": 5.588, "c": 10.576}, "sites": [["Ag", "4e", 0, 0.5, 0], ["Hg", "2a", 0, 0, 0.25], ["F", "16n", 0.1647, 0.3112, 0.1255]], "relaxed_in": "r²SCAN", "starting_structure": "a guess, made by putting other elements into another crystal's structure, and relaxing or resizing it with learned potentials"}, "values": {"r²SCAN_gap_without_the_coupling_eV": 1.54, "r²SCAN_gap_with_the_coupling_eV": 1.41, "valence_top_at": "M", "conduction_bottom_at": "M", "valence_spin_splitting_meV": 0, "valence_spin_splitting_coefficient_α_eV_Å": 0, "conduction_spin_splitting_meV": 0, "conduction_spin_splitting_coefficient_α_eV_Å": 0}, "ground_state": {"method": "r²SCAN", "program": "dft", "energy_above_hull_meV_per_atom": 0, "magnetic_order": "none"}, "notes_on_the_results": {"notes": ["Without the coupling, neither edge is a threefold level that lies clear of the other bands, so no split-off energy is given."]}, "run_times": {"this_property": ["r²SCAN+SOC single point with band energies (22 atoms, 36 k-points, with a search for the band edges over many further k-points): 21 s on 16 vCPUs (Intel Xeon)."]}}